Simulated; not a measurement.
{"formula": "VPt2Zn", "space_group": "I4/mmm", "property": "altermagnetism and spin splitting", "method": {"name": "r²SCAN", "program": "dft", "known_error": "Its classing of a given order agreed with a second analysis for all 137 antiferromagnets in our tests, so it is as sure as the calculated order and structure."}, "notes": ["In the calculated order, spins are opposed in half of the V–V pairs at 3.94 Å and in half at 4.65 Å. The real crystal's pattern can be another.", "The values leave out spin–orbit coupling.", "The remaining notes are on the crystal's structure and ground state.", "A non-collinear magnetic order, of which none was calculated, may be lower.", "r²SCAN can give a metal moments that are too large, or that the real one lacks, and can choose the wrong order."], "structure": {"cell": {"a": 3.94, "c": 7.434}, "sites": [["V", "2a", 0, 0, 0], ["Pt", "4d", 0, 0.5, 0.25], ["Zn", "2b", 0, 0, 0.5]], "relaxed_in": "r²SCAN", "starting_structure": "a calculated one from the Alexandria database"}, "values": {"is_altermagnet": false, "largest_spin_moment_within_a_sphere_μB": 1.82}, "ground_state": {"method": "r²SCAN", "program": "dft", "energy_above_hull_meV_per_atom": 53, "magnetic_order": "antiferromagnetic"}, "notes_on_the_results": {"notes": ["It isn't an altermagnet, since a translation takes one spin's atoms to the other's, which makes the two spins' bands the same at every k-point. None of the orders that were searched is one.", "The remaining notes are on the crystal's structure and ground state.", "The crystal lies 53 meV per atom above another structure of this formula, one from Alexandria in space group P4/mmm."]}}